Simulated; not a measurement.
{"formula": "Li4Ce3Ge4", "space_group": "Immm", "property": "a calculation that gave no result", "of": {"calculation": "a calculation under pressure"}, "method": {"name": "a calculation under pressure, for the crystal as relaxed in r²SCAN", "program": "The DFT code for the ground state"}, "notes": ["The remaining notes are on the crystal's structure and ground state.", "r²SCAN leaves the 4f electron of trivalent Ce at the Fermi level, which can make an insulator a metal. A partly filled 4f shell has several states in r²SCAN, and a calculation can end in one that is up to 0.1 eV per atom above the lowest.", "r²SCAN can give a metal moments that are too large, or that the real one lacks, and can choose the wrong order."], "caution": "The crystal's structure or ground state is in some doubt; see the notes after the results.", "structure": {"cell": {"a": 4.458, "b": 6.872, "c": 14.715}, "sites": [["Li", "8l", 0, 0.3102, 0.3291], ["Ce", "2a", 0, 0, 0], ["Ce", "4j", 0.5, 0, 0.3672], ["Ge", "4h", 0, 0.1831, 0.5], ["Ge", "4i", 0, 0, 0.213]], "relaxed_in": "r²SCAN", "starting_structure": "a measured one from the Crystallography Open Database"}, "ground_state": {"method": "r²SCAN", "program": "dft", "energy_above_hull_meV_per_atom": 0, "magnetic_order": "antiferromagnetic", "kind_of_order_is_decided_in_this_method": false}, "notes_on_the_results": {"notes": ["A strained cell's calculation didn't finish.", "The remaining notes are on the crystal's structure and ground state.", "The magnetic order is undecided, since the lowest states are too close to rank with confidence.", "The magnetic order is in doubt, since the runs that ranked the orders may have filled the orbitals differently.", "In its magnetic order, a distortion shifts atoms by up to 0.02 Å, which is averaged out in the structure that is given."]}, "run_times": {"this_calculation": ["r²SCAN relaxation in a fixed cell, with its SCF unconverged, 8 runs (22 atoms, 6×6×6 k-mesh, spin-polarised): 11 to 15 min each on 16 vCPUs (AMD EPYC), summing to 99 min.", "r²SCAN relaxation in a fixed cell, 7 runs (22 atoms, 6×6×6 k-mesh, spin-polarised): from 1.9 h (5 steps) to 3.5 h (6 steps) on 32 vCPUs (Intel Xeon), summing to 18 h.", "r²SCAN relaxation in a fixed cell, unfinished (22 atoms, 6×6×6 k-mesh, spin-polarised): 5.0 h on 32 vCPUs (AMD EPYC).", "Together these used 761 vCPU-hours."]}}